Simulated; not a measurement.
{"formula": "Ag3CrS4", "space_group": "I-42m", "property": "relaxed structure and formation energy", "method": {"name": "r²SCAN", "program": "dft", "known_error": "On magnetic metals in our tests, it missed measured formation enthalpies by 0.08 eV per atom and volumes by 2% on average. Its competing phases and elements may have used any of our builds. Put on one zero, their energies agreed within 0.13 meV per atom in nine of ten, but about one magnetic run in fifty ended in another state."}, "notes": ["A learned potential took the relaxation's first steps, and DFT finished it. No distortion of lower symmetry was looked for, except any that an order of spins or orbitals brings, so the crystal may be unstable against one.", "The hull is built from a list of measured and predicted phases of these elements, in the same method. Most of those were relaxed by a learned potential and then loosely by DFT, which in a few left the potential's cell as it was.", "In our tests the cohesive energies of 22 transition metals missed by 0.4 eV per atom on average, and a compound carries its elements' errors in proportion.", "The states at the Fermi level are averaged over about 0.1 eV.", "A label such as Ag1 counts that element's sites, in the structure's order.", "The formation energy is relative to fcc Ag, antiferromagnetic bcc Cr and orthorhombic S₈.", "Our list of phases has no other structure of this formula, so none was compared.", "Without a U, r²SCAN can turn an insulating sulfide or selenide with moments into a metal, as r²SCAN did GaV₄S₈ in our tests, though most such metals had no gap in HSE06 either.", "r²SCAN can give a metal moments that are too large, or that the real one lacks, and can choose the wrong order."], "values": {"formation_energy_eV_per_atom": -0.303, "energy_above_hull_meV_per_atom": 120, "cohesive_energy_eV_per_atom": 3.29, "band_gap_eV": 0.0, "states_at_fermi_level_per_eV_per_atom": 0.35, "unenhanced_sommerfeld_coefficient_mJ_per_K2_per_mol_of_atoms": 0.82, "density_g_per_cm3": 4.8, "volume_Å3_per_atom": 21.78, "magnetic_order": "ferromagnetic", "kind_of_order_is_decided_in_this_method": true, "net_moment_μB_per_formula_unit": 1.0, "dimensions_of_bonding": 3, "is_polar": false, "nearest_neighbours_Å": {"Cr–S": 2.15, "Ag–S": 2.51}, "neighbours": {"Ag1": "4 S at 2.53 Å [AgS₄ tetrahedron, angles 103 to 122°]", "Ag2": "4 S at 2.51 Å [AgS₄ tetrahedron]", "Cr": "4 S at 2.15 Å [CrS₄ tetrahedron]", "S": "1 Cr at 2.15 Å and 3 Ag (2 at 2.51 and 1 at 2.53 Å)"}, "shortest_distances_of_other_pairs_Å": {"Ag–Ag": 3.93, "Ag–Cr": 3.93}, "lowest_mixture_of_other_formulas": [{"formula": "AgCrS2", "space_group": "R-3m", "share_of_atoms": 0.5, "formation_energy_eV_per_atom": -0.744, "structure_is_by_analogy": true}, {"formula": "AgS2", "space_group": "Pa-3", "share_of_atoms": 0.25, "formation_energy_eV_per_atom": -0.08, "structure_is_by_analogy": true}, {"formula": "Ag2S", "space_group": "Cmcm", "share_of_atoms": 0.25, "formation_energy_eV_per_atom": -0.125, "structure_is_from": "the Materials Project"}], "energy_above_that_mixture_meV_per_atom": 120}, "structure": {"cell": {"a": 5.647, "c": 10.927}, "sites": [["Ag", "2a", 0, 0, 0], ["Ag", "4d", 0, 0.5, 0.25], ["Cr", "2b", 0, 0, 0.5], ["S", "8i", 0.2219, 0.2219, 0.3883]], "relaxed_in": "r²SCAN", "before_relaxation": {"source": "a calculated one from the Alexandria database", "space_group": "I-42m", "cell": {"a": 5.694, "c": 10.947}, "sites": [["Ag", "2a", 0, 0, 0], ["Ag", "4d", 0, 0.5, 0.25], ["Cr", "2b", 0, 0, 0.5], ["S", "8i", 0.2202, 0.2202, 0.3886]]}}, "notes_on_the_results": {"notes": ["Through its 4 S, each Ag shares corners with 8 Ag (Ag–S–Ag 102 to 105°) and 4 Cr. Through its 4 S, Cr shares corners with 12 Ag.", "The AgCrS₂ in the mixture lies 14 meV per atom below a measured form, which is in space group R3m (COD 1534298)."]}, "run_times": {"relaxation_and_ground_state": ["The learned potential PET-OMat, first guess at the structure, which DFT may not use (8 atoms): 11 s on 4 vCPUs (AMD EPYC).", "r²SCAN single point, 13 runs: from 7 s (8 atoms, 200 k-points, light settings) to 30 s (16 atoms, 100 k-points, spin-polarised, light settings) on 4 vCPUs (AMD EPYC), summing to 3.7 min.", "r²SCAN single point, 5 runs (spin-polarised): from 13 s (16 atoms, 128 k-points, light settings) to 82 s (32 atoms, 128 k-points, light settings) on 16 vCPUs, summing to 2.6 min.", "r²SCAN relaxation, 3 runs (8 atoms, spin-polarised): from 11 s (245 k-points, 5 steps) to 29 s (600 k-points, 4 steps) on 16 vCPUs (AMD EPYC), summing to 59 s.", "r²SCAN single point with band energies, 2 runs (8 atoms, 600 k-points, spin-polarised): 14 s (bands at 24 k-points) and 20 s (bands at 114 k-points) on 16 vCPUs (AMD EPYC).", "Together these used 83 vCPU-minutes."]}}